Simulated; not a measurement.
{"formula": "WS2", "space_group": "P6_3/mmc", "property": "a dopant's or impurity's charge states, levels and formation energy", "of": {"defect": "As on S's site"}, "series": ["Guests on S's site in WS2 (P6_3/mmc)", "As on S's site in different crystals"], "results": {"r²SCAN+rVV10": {"method": {"name": "r²SCAN+rVV10 supercell at one k-point, searched from several starting structures in PBEsol, corrected for its size, and set against HSE06's band edges, with the energies of the states that are stable or nearly so from a larger supercell of 114 atoms at four k-points", "program": "VASP 6.6.1 for the supercells and the alignment of the band edges, and our DFT code for the host's permittivities, gap in HSE06 and competing phases, with our own scripts for the search, the relaxations and the size correction", "known_error": "As it's run here, 23 levels of single acceptors were 0.20 eV from measured ones on average, or 48% of their mean depth, and mostly too deep. It gave no value for 1 more, which may be the harder ones. The tests of the method as it's run here weren't blind: the calculation, and our rules for which values count, were refined after results on those cases had been seen, though nothing was fitted to them. With earlier builds and no larger supercell, a blind test missed our pass mark on 15 acceptors, whose depths were 0.20 eV from measured ones on average (75% of the mean depth), and mostly too large. Formation energies were checked only for 8 interstitial 3d metals in Si, and were 0.43 eV (16%) from measured ones on average, and mostly too low.", "formation_energies": "They are VASP's, all raised by 0.02 eV, which is our DFT code's difference from it on single points at a charge of −1, each with its own elements. That is because VASP's PAW files here are lighter."}, "values": {"host_band_gap_in_HSE06_eV": 1.58, "stable_charges": [0, -1], "transition_levels": [{"charges": "0/-1", "rests_on": "a hydrogen-like model with r²SCAN's band mass", "above_valence_band_eV": 0.09, "below_conduction_band_eV": 1.49, "kind": "shallow acceptor"}], "formation_energy_with_fermi_level_at_valence_band_top_eV": {"0": 0.89, "-1": 0.98}, "formation_energy_with_fermi_level_in_mid_gap_eV": 0.19, "growth_for_these_energies": {"favours_the_defect": "most", "chemical_potentials_from_elements_at_0_K_eV": {"As": 0.0, "S": -1.23}, "in_equilibrium_with": ["elemental As", "solid W₂As₃ from the Materials Project"]}}, "bader_charges": {"method": "Bader's partition of r²SCAN+rVV10's density in our DFT code, on VASP's structures and spins, in units of e. They are usually much smaller than formal charges.", "by_the_cell's_charge": {"−1": {"guest": -0.38, "atom_that_it_replaces": -0.73, "nearest_neighbours": [{"element": "W", "count": 3, "mean_charge": 1.31, "in_the_perfect_crystal": 1.46}]}}}, "second_code": {"method": "Our DFT code repeated the stable states in r²SCAN+rVV10 as single points on VASP's structures and spins, with its own PAW files and its own energies of the elements. It then searched each for a lower electronic state, with the spin free and the atoms held. The structures, the band edges, any change in a larger supercell and any hydrogen-like estimate are taken from the first calculation, so those aren't checked.", "formation_energy_from_the_elements_in_mid_gap": {"VASP_eV": 1.41, "dft_eV": 1.43, "difference_as_percent": 1.4}, "search_by_charge": {"−1": "It found no state more than 0.05 eV lower."}}}, "HSE06": {"method": {"name": "HSE06 supercell at one k-point, with the atoms relaxed from where r²SCAN+rVV10 left them after a search in PBEsol, and corrected for its size, with r²SCAN+rVV10's changes of energy in a larger supercell of 114 atoms at four k-points", "program": "Our DFT code, after the semilocal runs in VASP 6.6.1, with our own scripts for the search, the relaxations and the size correction", "known_error": "As it's run here, 22 levels of single acceptors were 0.12 eV from measured ones on average, or 29% of their mean depth. It gave no value for 2 more, which may be the harder ones. The tests of the method as it's run here weren't blind: the calculation, and our rules for which values count, were refined after results on those cases had been seen, though nothing was fitted to them."}, "values": {"host_band_gap_eV": 1.59, "stable_charges": [0, -1], "transition_levels": [{"charges": "0/-1", "rests_on": "a hydrogen-like model with r²SCAN's band mass", "above_valence_band_eV": 0.09, "below_conduction_band_eV": 1.5, "kind": "shallow acceptor"}]}}, "DD-RSH-CAM": {"method": {"name": "DD-RSH-CAM supercell at one k-point, with the atoms relaxed from where r²SCAN+rVV10 left them after a search in PBEsol, and corrected for its size, with r²SCAN+rVV10's changes of energy in a larger supercell of 114 atoms at four k-points", "program": "Our DFT code, after the semilocal runs in VASP 6.6.1, with our own scripts for the search, the relaxations and the size correction", "known_error": "As it's run here, 20 levels of single acceptors were 0.53 eV from measured ones on average, or 122% of their mean depth, and mostly too deep. We count that as a miss. It gave no value for 4 more, which may be the harder ones. The tests of the method as it's run here weren't blind: the calculation, and our rules for which values count, were refined after results on those cases had been seen, though nothing was fitted to them."}, "values": {"host_band_gap_eV": 1.62, "stable_charges": [0, -1], "transition_levels": [{"charges": "0/-1", "rests_on": "a hydrogen-like model with r²SCAN's band mass", "above_valence_band_eV": 0.09, "below_conduction_band_eV": 1.52, "kind": "shallow acceptor"}]}}}, "agreement": "The functionals r²SCAN+rVV10, HSE06 and DD-RSH-CAM agree that this defect can turn negative (an acceptor level), and that it is stable at a charge of 0 and −1. A level counts here however deep it is, and needn't dope the crystal. The one level that can be compared is (0/−1): r²SCAN+rVV10, HSE06 and DD-RSH-CAM make it shallow by the same hydrogen-like model, and differ by under 1% of the gap. These results aren't independent: the hybrids start from r²SCAN+rVV10's structures and spins, or from each other's, and try no other charge, and r²SCAN+rVV10 takes HSE06's band edges.", "formation_energy_from_the_elements_in_mid_gap": {"about": "The guest comes from its element at 0 K, and any atom that it replaces returns to its own, so no compound limits their chemical potentials. The Fermi level is in the middle of HSE06's gap, and each method has its own lowest charge there. The elements have r²SCAN's structures and magnetic orders in each method, but for weak moments and moves worth under 0.05 eV, and any change that r²SCAN found in a larger supercell is added in each. Unless it's noted otherwise, the r²SCAN and rev-vdW-DF2 values are VASP's, shifted by our DFT code's difference from it on single points in r²SCAN. The HSE06 value comes from the same code and supercells as its levels, with no dispersion forces. The rev-vdW-DF2 value comes from single points in VASP on r²SCAN's structures and spins, at each charge within 0.5 eV of the lowest in r²SCAN. HSE06's and rev-vdW-DF2's formation energies haven't been checked against measurements.", "r²SCAN+rVV10": {"program": "VASP, shifted towards our DFT code", "charge": -1, "energy_eV": 1.43}, "HSE06": {"program": "our DFT code", "charge": -1, "energy_eV": 1.3, "by_charge_with_fermi_level_at_valence_band_top_eV": {"−1": 2.1}}, "rev-vdW-DF2": {"program": "VASP, shifted towards our DFT code", "charge": -1, "energy_eV": 1.38}, "agreement": {"on_the_sign": "they agree", "spread_eV": 0.13, "spread_as_percent_of_the_mean_size": 9}}, "explaining_quantities": {"about": "These are for the first supercell, and the charges that came out stable, except those whose energy is only an estimate. Each functional relaxes from the last one's structure, and stops once it's predicted to gain under 8 meV more (16 in r²SCAN, after its first step), so distances may be a few hundredths of an Å off its own minimum, or still the last one's. One k-point can split bonds that should be equal, by as much as 6% for a soft centre in a narrow gap, and so a splitting of that size doesn't show a real distortion. A guest's move off its site may be false too. Orbitals are Kohn–Sham ones at the supercell's one k-point, which misses the band edges, and count from that functional's own valence-band top with no correction for the cell's charge, so they aren't transition levels. The nearest atoms needn't all be bonded.", "host_band_edges_on_r²SCAN+rVV10's_structure_with_the_mean_potentials_aligned": {"r²SCAN+rVV10": {"valence_band_top_eV": 0.0, "conduction_band_bottom_eV": 1.15}, "HSE06": {"valence_band_top_eV": -0.25, "conduction_band_bottom_eV": 1.33}}, "host_static_permittivity_in_r²SCAN_principal_values": [5.4, 13.3, 13.3], "r²SCAN+rVV10": {"moments_and_shares": "within VASP's atomic spheres", "nearest_atoms_of_the_replaced_atom_Å": {"W": [2.4, 2.41, 2.41]}, "by_charge": {"-1": {"no_atom_moved_in_this_functional": true, "nearest_atoms_Å": {"W": [2.54, 2.55, 2.56], "S": [3.17, 3.18]}, "guest_off_its_site_Å": 0.21, "largest_move_of_a_host_atom_Å": 0.02, "the_cell's_moment_μB": 0, "highest_filled_orbital": {"eV": -0.04, "percent_on_the_guest": 4}, "lowest_empty_orbital": {"eV": 1.58, "percent_on_the_guest": 0}}}}, "HSE06": {"moments_and_shares": "Hirshfeld's and Voronoi's, in our DFT code", "nearest_atoms_of_the_replaced_atom_Å": {"W": [2.39, 2.4, 2.4]}, "by_charge": {"-1": {"no_atom_moved_in_this_functional": true, "nearest_atoms_Å": {"W": [2.54, 2.54, 2.55]}, "guest_off_its_site_Å": 0.21, "largest_move_of_a_host_atom_Å": 0.02, "the_cell's_moment_μB": 0, "highest_filled_orbital": {"eV": -0.07, "percent_on_the_guest": 5}, "lowest_empty_orbital": {"eV": 2.02, "percent_on_the_guest": 0}}}}, "DD-RSH-CAM": {"moments_and_shares": "Hirshfeld's and Voronoi's, in our DFT code", "nearest_atoms_of_the_replaced_atom_Å": {"W": [2.39, 2.4, 2.4]}, "by_charge": {"-1": {"nearest_atoms_Å": {"W": [2.54, 2.55, 2.55]}, "guest_off_its_site_Å": 0.21, "largest_move_of_a_host_atom_Å": 0.02, "the_cell's_moment_μB": 0, "highest_filled_orbital": {"eV": -0.06, "percent_on_the_guest": 6}, "lowest_empty_orbital": {"eV": 2.06, "percent_on_the_guest": 0}}}}}, "structure": {"host": {"relaxed_in": "r²SCAN+rVV10", "relaxed_by": "our DFT code", "cell": {"a": 3.17, "c": 12.494}, "sites": [["W", "2c", "1/3", "2/3", 0.25], ["S", "4f", "1/3", "2/3", 0.6249]], "starting_structure": "a measured one from the Crystallography Open Database"}, "defect_in_r²SCAN+rVV10": {"supercell_vectors_Å": [[9.511, 0.0, 0.0], [4.756, 8.237, 0.0], [0.0, 0.0, 12.494]], "the_16_nearest_atoms_from_the_guest_by_charge_Å": {"-1": [["W", -1.58, -0.91, 1.77], ["W", 1.6, -0.92, 1.77], ["W", 0.0, 1.84, 1.77], ["S", 3.17, 0.0, 0.21], ["S", 1.58, 2.75, 0.21], ["S", -3.17, 0.0, 0.21], ["S", -1.59, -2.75, 0.21], ["S", -1.59, 2.75, 0.22], ["S", 1.58, -2.75, 0.22], ["S", 0.0, 0.0, 3.3], ["S", -1.58, -0.91, -2.92], ["S", 1.59, -0.92, -2.92], ["S", 0.0, 1.83, -2.92], ["W", 0.0, -3.66, 1.77], ["W", -3.17, 1.83, 1.77], ["W", 3.18, 1.84, 1.77]]}}}, "notes": {"on all the methods": ["Charges from +1 to −1 were calculated, in a supercell of 54 atoms whose images lie 9.5 Å apart. There, at one mean-value k-point, away from Γ, VASP relaxed 17 defect structures with PBEsol, and then, with r²SCAN+rVV10, the best at each charge that the defect held. A relaxation stops, often at its first step in the second functional, once it is predicted to gain under 4 meV more in the first or 8 meV in the second (16 after its first step), and that gain is counted. One that runs out of steps may have up to 50 meV left. The size correction (after Kumagai and Oba) uses a static permittivity of 5.4 to 13.3 by axis. That correction takes the crystal as uniform, and served for the search's comparisons of sites, structures and spins in PBEsol and r²SCAN+rVV10, and for relaxation energies. For the formation energies and levels it was then replaced, in each functional and supercell, by a like correction for a Gaussian charge in a stack of dielectric slabs, one for each layer, with 0.8 Å of vacuum between them and the same overall permittivities. That includes a dipole across the nearest gap between layers, whose size was matched to the far atoms' potentials. None of the tests against measurements used the slabs. Of the structures in PBEsol, 8 began from random distortions, at charges of 0 and −1. Where PBEsol left other forms near the best there, the lowest few were relaxed in r²SCAN+rVV10 too. That stage found no clearly lower state that is counted.", "Each layer's mean position in its plane was held, since in a supercell one defect can make whole layers slide, as it couldn't in a large crystal.", "Only the nearest neighbours are listed, so longer bonds may be left out.", "Every value leaves out spin–orbit coupling, which in r²SCAN+rVV10 narrows the host's gap by 0.05 eV (4%).", "The host was relaxed with its symmetry kept. On a coarser k-mesh that both codes took, VASP's gap with the supercell's PAW files differs from our DFT code's in HSE06 by +0.033 eV (+2.1%), and in DD-RSH-CAM by +0.042 eV (+2.6%). The conduction-band bottom is set by our DFT code's gap, so depths below it from VASP's cells would change by as much against VASP's own.", "DD-RSH-CAM's share of exact exchange comes from the electronic permittivity in r²SCAN, and wasn't made self-consistent. Fitted to the screening in the random-phase approximation on r²SCAN's bands, its inverse range is 1.40 Å⁻¹.", "The search can still miss a lower structure. In 91 settled defects of a random sample, twelve further random starting structures at each charge that they held lowered the least energy at some Fermi level by over 0.1 eV in 11, in r²SCAN's first supercell. The median of those falls was 0.4 eV (17% of the gap), and the largest 1.9 eV. Counting unstable charges too, 27 of 424 states fell by over 0.1 eV. This record's values include no such further random structures.", "To scale any error here, 0.1 eV is 6.3% of this crystal's gap in HSE06. The tests and other runs of ours that the methods' notes cite mostly used earlier builds of the programs."], "on r²SCAN+rVV10": ["Aligned by the mean electrostatic potential, HSE06's valence-band top lies 0.25 eV below r²SCAN+rVV10's, and its conduction-band bottom 0.19 eV above r²SCAN+rVV10's, whose gap is 1.15 eV with the supercell's settings. Unless it is said below, a deep level stays put while those edges move, so its depth changes by that edge's shift.", "With r²SCAN+rVV10, VASP also relaxed the states that are stable or nearly so in a larger supercell, of 114 atoms whose images lie 13.8 Å apart, and corrected them likewise. That changed their energies by −0.02 eV at 0 and +0.02 eV at −1. In that cell they and the perfect crystal were last relaxed with four k-points in place of one, which by itself changed their energies by up to 0.01 eV, except that a state with a trapped or a widely spread carrier kept one, and takes that change from a state without it. The results include those changes, while the structures are the first cell's. Any other charge takes the change of the nearest one that was repeated. Counting from the valence-band top, the first cell alone gave (0/−1) shallow, about 0.094 eV from the valence-band top by a hydrogen-like model.", "The level (0/−1) is shallow: no deeper state of its hole was found by a search that began in PBEsol, and a hydrogen-like model with a calculated band mass of 0.67 free-electron masses binds it by roughly 0.094 eV.", "At a charge of −1, it has 3 W at 2.55 Å, where S had 3 W at 2.41 Å.", "With the Fermi level less than 0.60 eV below the conduction-band bottom its energy is below zero, so it would form until it had pushed the Fermi level back.", "The chemical potentials rest on energies at 0 K in r²SCAN+rVV10, by our DFT code, of the elements, the host and any competing phases, each relaxed within its symmetry and searched for lower magnetic states in small cells. Those phases were picked from lists of known and predicted crystals by earlier calculations and learned potentials' estimates, so one may have been missed. Unmeasured cells that seem to be only the host with a little of the guest weren't counted."], "on HSE06": ["Our DFT code then relaxed the perfect cell and two of the defect's structures in HSE06, on the same lattice but without dispersion forces. The perfect cell's atoms moved by up to 0.01 Å, which gained 0.04 eV, and the defect's structures were given the same moves beforehand. The valence-band top and the gap of 1.59 eV are HSE06's by our DFT code for the crystal's own cell, whose atoms were relaxed likewise, but on a k-mesh and with its symmetry kept. That widened the gap by 0.01 eV.", "At each structure's end our DFT code searched for a lower electronic state, with the net spin free. The atoms were held in that search, so it can miss a state that is lower only once they have moved. For the states that count it found none more than 0.03 eV lower.", "With r²SCAN+rVV10, VASP also relaxed the states that are stable or nearly so in a larger supercell, of 114 atoms whose images lie 13.8 Å apart, and corrected them likewise. That changed their energies by −0.02 eV at 0 and +0.02 eV at −1. In that cell they and the perfect crystal were last relaxed with four k-points in place of one, which by itself changed their energies by up to 0.01 eV, except that a state with a trapped or a widely spread carrier kept one, and takes that change from a state without it. HSE06 wasn't run in that cell, and its energies at those charges are given the same changes. Any other charge takes the change of the nearest one that was repeated.", "As the Fermi level rises through the gap, the defect's charge goes from 0 to −1. (0/−1) is shallow: no deeper state of its hole was found, and a hydrogen-like model with a calculated band mass of 0.67 free-electron masses binds it by roughly 0.094 eV. No positive state was found to be stable in the gap.", "Counting from the valence-band top, the study from r²SCAN+rVV10's energies, in HSE06's gap of 1.58 eV on r²SCAN's structure, has (0/−1) shallow, about 0.094 eV from the valence-band top by a hydrogen-like model.", "At a charge of −1, it has 3 W at 2.54 Å, where S had 3 W at 2.40 Å.", "The defect's own relaxation in HSE06 gained 0.00 eV at 0 and 0.00 eV at −1.", "A shallow level's depth isn't the hybrid's own, since the model takes the mass and permittivity that the study in r²SCAN used."], "on DD-RSH-CAM": ["Our DFT code then relaxed the perfect cell and two of the defect's structures in DD-RSH-CAM, on the same lattice but without dispersion forces. The perfect cell's atoms moved by up to 0.01 Å, which gained 0.03 eV, and the defect's structures were given the same moves beforehand. The valence-band top and the gap of 1.62 eV are DD-RSH-CAM's by our DFT code for the crystal's own cell, whose atoms were relaxed likewise, but on a k-mesh and with its symmetry kept. That widened the gap by 0.01 eV. DD-RSH-CAM's share of exact exchange falls from 100% at short range to 9% at long range, which is the inverse of the crystal's electronic permittivity, and is half way between at 0.3 Å. Where a band edge is made of d levels whose shell isn't full, DD-RSH-CAM's gap can be far too wide: by 1 to 3 eV in the monoxides from MnO to NiO (Liu et al., 2020, J. Phys.: Condens. Matter 32, 015502). In our tests it is 0.7 eV too wide in TiO₂, whose shell is empty, and in LiCoO₂, whose cobalt has no moment, it is 6.5 eV where HSE06 gives 4.2.", "At each structure's end our DFT code searched for a lower electronic state, with the net spin free. The atoms were held in that search, so it can miss a state that is lower only once they have moved. For the states that count it found none more than 0.03 eV lower.", "With r²SCAN+rVV10, VASP also relaxed the states that are stable or nearly so in a larger supercell, of 114 atoms whose images lie 13.8 Å apart, and corrected them likewise. That changed their energies by −0.02 eV at 0 and +0.02 eV at −1. In that cell they and the perfect crystal were last relaxed with four k-points in place of one, which by itself changed their energies by up to 0.01 eV, except that a state with a trapped or a widely spread carrier kept one, and takes that change from a state without it. DD-RSH-CAM wasn't run in that cell, and its energies at those charges are given the same changes. Any other charge takes the change of the nearest one that was repeated.", "As the Fermi level rises through the gap, the defect's charge goes from 0 to −1. (0/−1) is shallow: no deeper state of its hole was found, and a hydrogen-like model with a calculated band mass of 0.67 free-electron masses binds it by roughly 0.094 eV. No positive state was found to be stable in the gap.", "Counting from the valence-band top, the study from r²SCAN+rVV10's energies, in HSE06's gap of 1.6 eV, has (0/−1) shallow, about 0.094 eV from the valence-band top by a hydrogen-like model.", "At a charge of −1, it has 3 W at 2.54 Å, where S had 3 W at 2.40 Å.", "The defect's own relaxation in DD-RSH-CAM gained 0.00 eV at 0 and 0.00 eV at −1.", "A shallow level's depth isn't the hybrid's own, since the model takes the mass and permittivity that the study in r²SCAN used."]}, "run_times": ["HSE06 single point, with a search for lower states, in our DFT code (54 atoms): 169 s on 8 vCPUs (AMD EPYC).", "HSE06 relaxation, with a search for lower states, in our DFT code (54 atoms): 97 s on 8 vCPUs (AMD EPYC).", "HSE06 band edges of the host in our DFT code (6 atoms): 5 s on 16 vCPUs (AMD EPYC).", "HSE06 relaxation of the host's own cell in our DFT code (6 atoms): 15 s on 8 vCPUs (AMD EPYC).", "HSE06 band edges of the host in our DFT code (6 atoms): 19 s on 8 vCPUs (AMD EPYC).", "HSE06 relaxation, with a search for lower states, in our DFT code, 2 runs (54 atoms): 20 to 25 s each on one H200.", "DD-RSH-CAM single point, with a search for lower states, in our DFT code (54 atoms): 373 s on 8 vCPUs (AMD EPYC).", "DD-RSH-CAM relaxation, with a search for lower states, in our DFT code (54 atoms): 121 s on 8 vCPUs (AMD EPYC).", "DD-RSH-CAM band edges of the host in our DFT code (6 atoms): 8 s on 16 vCPUs (AMD EPYC).", "DD-RSH-CAM relaxation of the host's own cell in our DFT code (6 atoms): 13 s on 8 vCPUs (AMD EPYC).", "DD-RSH-CAM band edges of the host in our DFT code (6 atoms): 12 s on 8 vCPUs (AMD EPYC).", "DD-RSH-CAM relaxation, with a search for lower states, in our DFT code, 2 runs (54 atoms): 32 to 40 s each on one H200.", "HSE06 single point of a reference in our DFT code, 2 runs (2 to 32 atoms): 73 to 120 s each on 8 vCPUs (Intel Xeon).", "r²SCAN+rVV10 single point, with a search for lower states, in our DFT code, 2 runs (54 atoms): 77 to 78 s each on 8 vCPUs (Intel Xeon).", "r²SCAN+rVV10 single point of a reference in our DFT code, 2 runs (2 to 32 atoms): 6 to 8 s each on 8 vCPUs (AMD EPYC, Intel Xeon)."]}